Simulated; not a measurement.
{"formula": "Na2BeGeS4", "space_group": "I-4", "property": "band gap", "method": {"name": "HSE06, without phonons or spin–orbit coupling, but for the values that name the coupling", "program": "dft", "known_error": "In our tests on crystals other than halides to which it gave 4 to 6 eV, HSE06 missed 14 measured band gaps by 0.4 eV on average, nearly always too narrow, and 28 edges of absorption by as much, either way."}, "notes": ["Coordinates of k are in the reciprocal axes of the conventional cell."], "values": {"band_gap_eV": 4.03, "gap_type": "indirect", "valence_top_at": "Γ", "conduction_bottom_at": "zone-boundary point k = (0, 0, 1)", "least_direct_gap_eV": 4.1, "least_direct_gap_at": "Γ", "band_gap_with_spin_orbit_eV": 4.03}, "structure": {"cell": {"a": 6.226, "c": 8.548}, "sites": [["Na", "2a", 0, 0, 0], ["Na", "2c", 0, 0.5, 0.25], ["Be", "2b", 0, 0, 0.5], ["Ge", "2d", 0, 0.5, 0.75], ["S", "8g", 0.1717, 0.2476, 0.6147]], "relaxed_in": "r²SCAN", "starting_structure": "a calculated one from the Alexandria database"}, "ground_state": {"method": "r²SCAN", "program": "dft", "energy_above_hull_meV_per_atom": 18, "band_gap_eV": 3.32, "magnetic_order": "none"}, "notes_on_the_results": {"notes": ["Spin–orbit coupling doesn't change the gap in r²SCAN on this structure, and so is taken not to change HSE06's."]}, "run_times": {"this_property": ["HSE06 single point with band energies (8 atoms, 3×3×3 k-mesh, bands at 7 k-points): 7 s on 16 vCPUs (Intel Xeon).", "r²SCAN+SOC single point with band energies (8 atoms, 4×4×4 k-mesh, with a search for the band edges over many further k-points): 6 s on 16 vCPUs (AMD EPYC).", "Together these used 3.5 vCPU-minutes.", "Of these, the runs added for a study of the band edges with spin–orbit coupling (methods run: r²SCAN+SOC) used 96 vCPU-seconds.", "A calculation may also rest on runs that weren't added for it."]}}